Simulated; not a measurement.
{"material": "amorphous SiO₂/largely crystalline HfO₂ with an oxide layer of 75% Ge and 25% In", "family": "dipole layers between amorphous silica and largely crystalline hafnia", "design": {"dopant": "In", "codopant": "Ge", "share": 75}, "added_cations_1e14_per_cm2": {"Ge": 5.44, "In": 1.81}, "method": "Learned potentials made this structure. NEP89 quenched the two films, and PET-MAD relaxed them, and then, with every mass set to 25 u, melted the middle of the stack at 5000 K, held it at 3200 K for 4.5 ps, cooled it to 1400 K in 9 ps and then to 100 K, and relaxed it. r²SCAN at 500 eV (PAW, Γ point, dipole correction) then relaxed it for up to 12 steps, towards 0.12 eV/Å. Atoms tagged 0 stayed where the potentials put them, and those tagged 2 moved as one body. The undoped stacks' and crystalline oxides' values were calculated beforehand in the DFT code, with the same PAW files. A threshold shift is the vacuum step of a blank, which is the same stack with a layer of HfO₂, less this stack's.", "check_against_measurements": "This method missed its check: for six elements, differences between mean shifts were 0.32 V off, where 0.25 was allowed and predicting no change gives 0.44. That supports a large change's direction, and not its size. The other quantities are unchecked. No measured shift was compared for Ge. No measured shift was compared for In.", "limits": "There is no silicon channel, gate metal or fixed charge, and the layer was put at the interface by hand. The potentials have no explicit long-range electrostatics. PET-MAD's energies favour large dipoles more than r²SCAN's do, so it probably exaggerates differences between layers. The slab's free faces can set its gap. The melt's height is fixed by an assumed volume for each oxide, which the added thickness mostly repeats.", "note": "This is one small glass. Its step scatters from glass to glass by 0.6 to 1.2 V, depending on the layer, so only the mean of many is a prediction. A state's shares are as the DFT code divides it among the atoms, and another division would give other shares.", "zero_of_the_shifts": "The blank only adds HfO₂ to HfO₂, which should shift nothing, yet its vacuum step lies 0.26 ± 0.05 V from that of the stack with no layer, for an unknown cause. So the zero of these shifts is unsure by about that much, and those from the blank were mostly more negative than the measured ones. This layer's mean shift is negative from the blank and positive from the stack with no layer, so the calculation doesn't show which way it moves a threshold.", "threshold_shift_of_all_cells_V": {"mean": -0.107, "standard_error": 0.071, "cells": 124, "mean_from_the_stack_with_no_layer": 0.168}, "r2SCAN": {"vacuum_step_hafnia_less_silica_eV": -1.564, "slab_gap_eV": 3.865, "highest_filled_state_shares": {"O": 0.96, "Si": 0.02, "Hf": 0.01, "Ge": 0.0, "In": 0.01}, "lowest_empty_state_shares": {"O": 0.58, "Si": 0.03, "Hf": 0.08, "Ge": 0.2, "In": 0.09}, "threshold_shift_V": 0.02, "largest_force_left_eV_per_angstrom": 0.052, "dopants": {"Ge": {"effective_coordination_number": 4.03, "oxygen_bond_angstrom": 1.759, "share_of_its_oxygens_on_Si": 0.43, "share_of_its_oxygens_on_Hf": 0.43}, "In": {"effective_coordination_number": 4.87, "oxygen_bond_angstrom": 2.128, "share_of_its_oxygens_on_Si": 0.36, "share_of_its_oxygens_on_Hf": 0.73}}, "Si_O_Si_bridges": 41, "oxygens_on_one_Si": 14, "O_O_bonds": 0}, "structure_from_the_learned_potentials": {"cell_angstrom": [10.5, 10.5, 29.0], "elements": "O Si Si Si O O O Si O O O O O O O Si O O Si Si O O Si O O Si O O Si O Si O Si O Si O O O Si O O O O O Si Si O O O Si O O O O Si O O Si O O O O O Si O Si O Si Si Si O O O O O Hf O Hf O O Hf Hf Hf Hf Hf O O O Hf O O O O Hf O Hf O O O O O O O O O O O O O Hf O Hf Hf O Hf Hf O O O O Hf Hf O O O Hf O O Hf O Hf Hf Hf O O O Hf O O O O Hf O O O O O Ge Ge In O O Ge O O Ge O O Ge O O Ge O In O O O", "tags": "11101010011010101100010010001110100001111110111101101010100001010011101011112111111121212122222122121222122212212221111121112221112222112212212111111111111111111111111", "positions_angstrom": [[0.471, 5.48, 13.174], [6.819, 9.533, 10.326], [1.888, 8.008, 11.53], [6.634, 8.382, 7.373], [6.52, 3.441, 14.326], [3.826, 2.789, 8.688], [6.929, 0.648, 10.274], [9.465, 2.589, 8.141], [0.504, 2.255, 7.677], [6.434, 8.205, 13.468], [0.65, 8.051, 10.487], [0.215, 10.23, 7.635], [8.161, 0.223, 16.69], [9.564, 5.928, 5.954], [2.82, 9.286, 11.111], [0.152, 10.073, 5.999], [1.744, 3.815, 10.541], [7.239, 1.993, 12.438], [8.408, 1.641, 5.704], [4.251, 2.934, 7.148], [5.741, 6.997, 7.375], [2.396, 9.585, 15.696], [5.97, 5.375, 7.296], [7.142, 5.053, 6.232], [3.724, 8.564, 17.963], [5.689, 0.572, 5.966], [8.088, 7.968, 6.83], [10.138, 7.206, 8.264], [0.745, 2.505, 10.584], [2.516, 6.484, 11.385], [5.041, 3.909, 9.456], [8.391, 1.663, 7.339], [6.173, 1.665, 11.268], [6.766, 9.087, 8.815], [2.854, 0.858, 6.012], [1.548, 0.157, 5.34], [4.211, 0.313, 5.296], [1.369, 1.166, 9.844], [0.222, 6.715, 9.657], [8.803, 6.868, 12.955], [4.04, 5.057, 9.966], [8.034, 8.91, 11.203], [5.777, 3.068, 10.592], [4.683, 4.481, 6.849], [9.564, 5.584, 12.347], [1.087, 0.024, 15.563], [4.871, 8.448, 15.474], [9.757, 2.622, 9.805], [3.076, 2.492, 6.087], [7.896, 3.061, 13.485], [1.538, 5.899, 9.135], [6.43, 4.784, 8.732], [9.856, 5.801, 10.732], [9.149, 4.119, 7.744], [5.466, 9.302, 14.114], [2.651, 0.53, 7.622], [4.121, 9.418, 13.239], [9.586, 7.378, 6.731], [9.504, 0.503, 5.306], [8.792, 3.213, 5.305], [6.974, 1.133, 5.116], [4.753, 0.916, 11.668], [6.045, 9.573, 6.46], [4.22, 9.857, 11.685], [5.433, 1.809, 7.003], [8.686, 4.574, 6.251], [8.211, 4.638, 16.274], [1.534, 2.146, 13.612], [2.465, 5.252, 10.29], [1.196, 0.878, 8.256], [0.999, 3.263, 14.682], [10.424, 8.464, 5.833], [8.316, 2.603, 20.25], [4.986, 2.692, 20.196], [1.273, 2.634, 20.231], [8.172, 6.367, 17.542], [10.126, 1.289, 22.069], [2.946, 4.338, 19.852], [4.854, 8.124, 20.169], [8.718, 9.603, 13.959], [4.806, 1.874, 18.295], [10.019, 3.806, 19.606], [10.142, 8.685, 19.715], [6.792, 9.04, 19.762], [6.626, 5.068, 23.458], [1.024, 5.099, 19.682], [4.878, 9.02, 23.822], [0.204, 4.56, 17.336], [4.878, 7.652, 22.352], [1.024, 1.353, 16.537], [3.122, 3.817, 21.872], [6.626, 6.536, 22.063], [10.13, 3.817, 21.875], [10.126, 5.066, 23.461], [3.124, 1.288, 22.067], [8.075, 1.182, 18.427], [4.873, 3.77, 23.823], [1.379, 9.016, 23.824], [6.0, 0.241, 14.478], [10.125, 6.536, 22.068], [3.446, 0.539, 19.197], [1.378, 3.77, 23.835], [1.375, 0.959, 23.884], [8.376, 0.963, 23.883], [1.072, 10.001, 19.056], [8.372, 6.214, 23.881], [6.633, 3.815, 21.875], [4.877, 0.961, 23.876], [8.429, 5.078, 19.269], [4.877, 2.402, 22.351], [6.634, 9.065, 21.869], [10.128, 3.069, 16.051], [1.376, 7.651, 22.349], [1.375, 6.213, 23.882], [8.377, 7.653, 22.35], [1.248, 6.184, 17.684], [5.116, 3.179, 16.384], [8.273, 7.779, 16.14], [10.096, 7.246, 18.212], [1.434, 7.895, 20.29], [10.126, 10.313, 23.455], [2.953, 9.209, 19.77], [10.472, 9.47, 16.019], [3.746, 6.21, 16.741], [3.128, 6.537, 22.067], [6.628, 10.316, 23.454], [10.128, 9.066, 21.868], [8.664, 10.126, 19.516], [6.659, 4.041, 19.739], [8.363, 7.782, 20.296], [1.375, 2.404, 22.358], [8.378, 2.406, 22.356], [3.125, 10.313, 23.454], [8.381, 3.771, 23.833], [1.018, 0.655, 14.094], [6.727, 2.706, 18.22], [3.125, 5.065, 23.459], [6.63, 1.287, 22.064], [6.676, 7.693, 18.276], [4.878, 6.213, 23.885], [8.38, 9.02, 23.825], [4.846, 6.642, 18.46], [3.125, 9.065, 21.867], [2.92, 6.176, 18.919], [5.406, 9.048, 10.948], [6.192, 0.258, 18.892], [3.087, 3.088, 18.302], [8.766, 9.392, 15.716], [4.396, 6.53, 15.202], [4.834, 1.952, 14.704], [1.147, 6.675, 15.738], [4.396, 0.675, 16.609], [1.498, 6.616, 14.049], [9.783, 2.333, 18.102], [5.954, 5.833, 15.064], [3.865, 9.542, 16.549], [3.146, 2.194, 13.605], [6.277, 5.28, 17.708], [6.431, 4.348, 15.984], [0.722, 2.254, 12.181], [8.633, 4.274, 12.652], [8.07, 8.41, 12.878], [4.969, 5.231, 19.92], [1.574, 1.456, 18.549], [3.263, 6.282, 13.938], [8.886, 2.474, 14.614], [1.39, 8.094, 13.084]]}, "structure_after_r2SCAN": {"cell_angstrom": [10.5, 10.5, 29.0], "elements": "O Si Si Si O O O Si O O O O O O O Si O O Si Si O O Si O O Si O O Si O Si O Si O Si O O O Si O O O O O Si Si O O O Si O O O O Si O O Si O O O O O Si O Si O Si Si Si O O O O O Hf O Hf O O Hf Hf Hf Hf Hf O O O Hf O O O O Hf O Hf O O O O O O O O O O O O O Hf O Hf Hf O Hf Hf O O O O Hf Hf O O O Hf O O Hf O Hf Hf Hf O O O Hf O O O O Hf O O O O O Ge Ge In O O Ge O O Ge O O Ge O O Ge O In O O O", "tags": "11101010011010101100010010001110100001111110111101101010100001010011101011112111111121212122222122121222122212212221111121112221112222112212212111111111111111111111111", "positions_angstrom": [[0.157, 5.368, 13.084], [6.588, 9.532, 10.313], [1.677, 7.896, 11.577], [6.634, 8.382, 7.373], [6.191, 3.309, 14.357], [3.826, 2.789, 8.688], [6.638, 0.648, 10.247], [9.465, 2.589, 8.141], [0.504, 2.255, 7.677], [6.097, 8.038, 13.457], [0.396, 7.859, 10.599], [0.215, 10.23, 7.635], [7.753, 0.094, 16.714], [9.564, 5.928, 5.954], [2.536, 9.205, 11.084], [0.152, 10.073, 5.999], [1.741, 3.716, 10.643], [6.908, 1.858, 12.492], [8.408, 1.641, 5.704], [4.251, 2.934, 7.148], [5.741, 6.997, 7.375], [2.005, 9.46, 15.679], [5.97, 5.375, 7.296], [7.142, 5.053, 6.232], [3.312, 8.403, 17.959], [5.689, 0.572, 5.966], [8.088, 7.968, 6.83], [10.138, 7.206, 8.264], [0.682, 2.451, 10.609], [2.41, 6.426, 11.403], [4.986, 3.939, 9.454], [8.391, 1.663, 7.339], [5.882, 1.632, 11.268], [6.766, 9.087, 8.815], [2.854, 0.858, 6.012], [1.548, 0.157, 5.34], [4.211, 0.313, 5.296], [1.333, 1.137, 9.85], [0.02, 6.573, 9.68], [8.473, 6.746, 12.881], [3.943, 5.079, 9.906], [7.738, 8.932, 11.276], [5.608, 3.095, 10.657], [4.683, 4.481, 6.849], [9.235, 5.457, 12.279], [0.698, -0.097, 15.56], [4.441, 8.267, 15.42], [9.723, 2.601, 9.795], [3.076, 2.492, 6.087], [7.567, 2.956, 13.501], [1.341, 5.737, 9.216], [6.43, 4.784, 8.732], [9.54, 5.658, 10.661], [9.149, 4.119, 7.744], [5.122, 9.129, 14.104], [2.651, 0.53, 7.622], [3.845, 9.327, 13.158], [9.586, 7.378, 6.731], [9.504, 0.503, 5.306], [8.792, 3.213, 5.305], [6.974, 1.133, 5.116], [4.451, 0.878, 11.627], [6.045, 9.573, 6.46], [3.945, 9.803, 11.614], [5.433, 1.809, 7.003], [8.686, 4.574, 6.251], [7.83, 4.492, 16.331], [1.221, 2.03, 13.655], [2.372, 5.184, 10.328], [1.196, 0.878, 8.256], [0.667, 3.155, 14.71], [10.424, 8.464, 5.833], [7.889, 2.445, 20.271], [4.549, 2.528, 20.213], [0.845, 2.467, 20.256], [7.77, 6.229, 17.575], [9.687, 1.136, 22.089], [2.541, 4.174, 19.868], [4.422, 7.96, 20.189], [8.372, 9.449, 14.003], [4.384, 1.698, 18.314], [9.607, 3.659, 19.636], [9.711, 8.526, 19.736], [6.36, 8.886, 19.784], [6.187, 4.915, 23.478], [0.619, 4.934, 19.707], [4.438, 8.867, 23.842], [-0.182, 4.422, 17.354], [4.438, 7.499, 22.372], [0.649, 1.228, 16.544], [2.682, 3.665, 21.892], [6.187, 6.383, 22.083], [9.69, 3.664, 21.895], [9.686, 4.914, 23.481], [2.685, 1.136, 22.087], [7.659, 1.034, 18.458], [4.434, 3.618, 23.843], [0.939, 8.864, 23.844], [5.678, 0.041, 14.537], [9.686, 6.384, 22.088], [3.012, 0.356, 19.202], [0.939, 3.617, 23.855], [0.936, 0.806, 23.904], [7.937, 0.81, 23.903], [0.644, 9.835, 19.082], [7.933, 6.062, 23.902], [6.194, 3.662, 21.895], [4.438, 0.808, 23.896], [8.014, 4.918, 19.302], [4.437, 2.249, 22.371], [6.194, 8.912, 21.889], [9.787, 2.934, 16.071], [0.936, 7.498, 22.369], [0.936, 6.06, 23.902], [7.937, 7.501, 22.37], [0.851, 6.043, 17.691], [4.733, 3.022, 16.394], [7.876, 7.659, 16.187], [9.682, 7.08, 18.233], [0.999, 7.733, 20.307], [9.687, 10.161, 23.475], [2.528, 9.028, 19.781], [10.083, 9.367, 16.059], [3.348, 6.056, 16.76], [2.688, 6.384, 22.087], [6.189, 10.164, 23.474], [9.689, 8.913, 21.888], [8.232, 9.966, 19.534], [6.243, 3.879, 19.755], [7.931, 7.624, 20.313], [0.936, 2.251, 22.378], [7.939, 2.253, 22.376], [2.686, 10.16, 23.474], [7.942, 3.618, 23.853], [0.629, 0.552, 14.1], [6.302, 2.546, 18.245], [2.686, 4.913, 23.479], [6.19, 1.135, 22.084], [6.253, 7.537, 18.299], [4.438, 6.061, 23.905], [7.94, 8.867, 23.845], [4.434, 6.475, 18.48], [2.686, 8.912, 21.887], [2.504, 6.024, 18.949], [5.132, 9.035, 10.829], [5.779, 0.107, 18.93], [2.67, 2.924, 18.317], [8.377, 9.265, 15.755], [4.012, 6.332, 15.217], [4.539, 1.765, 14.73], [0.745, 6.519, 15.729], [4.036, 0.487, 16.634], [1.156, 6.445, 14.051], [9.38, 2.178, 18.131], [5.591, 5.689, 15.113], [3.47, 9.366, 16.532], [2.829, 2.023, 13.684], [5.874, 5.12, 17.738], [6.057, 4.19, 16.021], [0.507, 2.179, 12.185], [8.299, 4.156, 12.64], [7.736, 8.287, 12.889], [4.547, 5.068, 19.943], [1.142, 1.29, 18.574], [2.887, 5.972, 13.976], [8.562, 2.365, 14.62], [1.196, 7.958, 13.138]]}, "run_times": ["melt and quench of 2 cells with the learned potential PET-MAD, 64 runs (167 atoms): 2,345 to 8,513 s each on 4 vCPUs (AMD EPYC, Intel Xeon).", "r²SCAN relaxation, 126 runs (167 atoms): 116 to 744 s each on 16 vCPUs (AMD EPYC, Intel Xeon).", "HSE06 single point, 4 runs (167 atoms): 436 to 985 s each on 16 vCPUs (AMD EPYC, Intel Xeon).", "r²SCAN relaxation (167 atoms): 988 s on 16 vCPUs (Intel Xeon)."]}